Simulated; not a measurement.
{"formula": "Cs2SnVBr6", "space_group": "Fm-3m", "property": "magnetic ground state among collinear orders", "method": {"name": "r²SCAN+U+rVV10 (U = 1 eV on V)", "program": "dft", "known_error": "On oxides and halides with a U in our tests, it told rightly whether a magnet has a net moment or is an antiferromagnet in 158 of 184, missed measured ordered moments by 0.3 μB on average, and gave an order to 10 of 11 that really have none. Its competing phases and elements may have used any of our builds. Put on one zero, their energies agreed within 0.13 meV per atom in nine of ten, but about one magnetic run in fifty ended in another state."}, "notes": ["The moments are spins alone, and a site's is that within a sphere whose radius is about 0.4 of its atom's shortest bond.", "The values with spin–orbit coupling rest on a further run, with no atom moved and the spins started along c. All the others leave it out.", "In our tests on five chlorides and bromides, the gap in r²SCAN with a U was up to 1.5 eV too narrow."], "caution": "Some of these results are doubtful; see the notes after them.", "values": {"magnetic_order": "antiferromagnetic", "kind_of_order_is_decided_in_this_method": true, "net_moment_μB_per_formula_unit": 0.0, "site_moments_μB": {"V": [2.59, -2.59]}, "with_spin_orbit": {"sizes_of_spin_moments_μB": {"V": 2.59}}, "without_it_on_the_same_k_points": {"sizes_of_spin_moments_μB": {"V": 2.59}}, "list_of_orders": [{"order": "the ground state's order (spins opposed in half of the V–V pairs at 7.84 Å)", "energy_meV_per_magnetic_atom": -3.3}, {"order": "spins opposed in 2/3 of the V–V pairs at 7.84 Å", "energy_meV_per_magnetic_atom": -0.4}, {"order": "parallel spins", "energy_meV_per_magnetic_atom": 0}, {"order": "no moments", "energy_meV_per_magnetic_atom": 3412}]}, "structure": {"cell": {"a": 11.088}, "sites": [["Cs", "8c", 0.25, 0.25, 0.25], ["Sn", "4a", 0, 0, 0], ["V", "4b", 0.5, 0.5, 0.5], ["Br", "24e", 0.2615, 0, 0]], "relaxed_in": "r²SCAN+U+rVV10 (U = 1 eV on V)", "starting_structure": "a calculated one from the Alexandria database"}, "ground_state": {"method": "r²SCAN+U+rVV10", "program": "dft", "energy_above_hull_meV_per_atom": 37}, "notes_on_the_results": {"notes": ["By their coarse meshes of k-points, the list's energies can be several meV off.", "Spins are opposed in half of the V–V pairs at 7.84 Å and in all at 11.09 Å. The spins form alternating (111) layers, 6.4 Å apart. With its spins parallel, the net moment is 3.00 μB per formula unit, which counts the spin outside the spheres too.", "This is the lowest state found from four collinear starts. The list's distances and energies, per V, are from rougher runs with fewer k-points, on the structure relaxed from parallel spins. With the full k-points, and relaxed only where that promised a gain, this state lies 2.9 meV per V below parallel spins. Relaxing this order promised next to no gain, so its structure is the one to which the parallel start relaxed. In the list, the state at +3412 is a metal."]}}